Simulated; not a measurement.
{"material": "amorphous Tm₀.₉Hf₀.₁O₁.₅₅ on 4H-SiC", "family": "amorphous insulators on GaN and silicon carbide", "design": {"channel": "4H-SiC", "host": "Tm", "guest": "Hf", "share": 0.1, "nitrogen": 0}, "what": "one periodic stack of partly crystallised Tm₀.₉Hf₀.₁O₁.₅₅ and 4H-SiC(0001), with two interfaces", "formula": "Hf4Tm32C120H24O68Si120", "method": "Quenched from the melt with the learned potential PET-MAD, and partly relaxed in r²SCAN (our DFT code) with the channel's inner planes held. The barriers use this stack's line-up, HSE06 edges for the channel, and dielectric-dependent PBE0 edges for the vibrating glass. The channel is two mirrored halves, whose backs are capped with hydrogen and face each other across a gap.", "check_against_measurements": {"summary": "Barriers for holes were compared with 18 photoemission values from three groups, mostly of simple oxides on GaN. A change of insulator within one group's values was 0.63 eV off, against 1.03 eV for predicting no change, but among the metal oxides alone it was hardly better than predicting no change. Barriers for electrons failed the same check (1.6 eV off, no better than no change), and oxynitrides, the interface's own dipole and the other properties are unchecked.", "properties": {"barrier for holes": {"bar": "missed, with an error in a change of 0.63 eV, where 0.5 was allowed and predicting no change gives 1.03", "least_change_taken_as_resolved": "0.65 eV"}}, "failed": {"barrier for electrons": "an error in a change of 1.63 eV, against a bar of 0.50 and 1.60 for predicting no change"}}, "known_limit": "Against 12 measured cases on GaN and SiC, ten of this method's conduction edges were within about 0.8 eV, as often high as low. MgO's was about 3 eV too low, and that of an oxide of Al and Ti 1.5 eV too high. So a change in the barrier for electrons between insulators was no better than predicting none. Where our DFT code holds a lanthanide's 4f shell in the core, it uses pslibrary's PAW files with an added f projector. That projector was set by agreement with VASP, so a repeat in VASP isn't wholly independent.", "caveats": ["The learned potential treated Tm as Lu. DFT has Tm with its 4f shell in the core, so the edges leave out any 4f levels.", "By our own rule, a cell is partly crystallised if its cations' strongest Bragg peak is over half a perfect crystal's. Glassy ones have 0.15 to 0.4 of it, and some lie between.", "The hybrid's gaps of these glasses can miss those of real films by about 2 eV either way. Silica's is 9.9 eV against a measured 8.9 (Afanas'ev and Stesmans, 2000), and MgO's barriers on GaN are 2.3 eV for holes and 0.1 for electrons, against a measured 1.2 and 2.8 (Supardan and colleagues, 2019)."], "quench_ps": 13.8, "partly_crystallised": true, "strongest_bragg_peak_of_the_cations": 0.504, "barriers_ev": {"electrons": 0.147, "holes": 2.583}, "r2scan_gap_at_one_k_point_ev": 2.41, "largest_force_left_ev_angstrom": 0.097, "structure_from_learned_potential": {"lattice_angstrom": [[9.228, 5.328, 0.0], [-9.228, 5.328, 0.0], [0.0, 0.0, 44.638]], "sites_fractional": [["Si", 0.9993, 0.4962, 0.614], ["Si", 0.1666, 0.8356, 0.6152], ["Si", 0.0003, 0.0032, 0.6132], ["Si", 0.1675, 0.3334, 0.6127], ["Si", 0.3301, 0.6643, 0.6151], ["Si", 0.3411, 0.1697, 0.6131], ["Si", 0.5028, 0.5012, 0.6163], ["Si", 0.6667, 0.8338, 0.6136], ["Si", 0.497, 0.9971, 0.6127], ["Si", 0.6696, 0.3381, 0.6138], ["Si", 0.8354, 0.6716, 0.6139], ["Si", 0.8291, 0.1657, 0.6135], ["C", 0.1661, 0.6673, 0.6008], ["C", 0.332, 0.999, 0.5993], ["C", 0.1701, 0.1675, 0.5998], ["C", 0.3359, 0.5015, 0.6008], ["C", 0.498, 0.83, 0.6], ["C", 0.5037, 0.3383, 0.5997], ["C", 0.6665, 0.6671, 0.6004], ["C", 0.8322, 0.0001, 0.5995], ["C", 0.6638, 0.1676, 0.5997], ["C", 0.8359, 0.5036, 0.6001], ["C", 0.0014, 0.8363, 0.6001], ["C", 0.9991, 0.3311, 0.5992], ["Si", 0.1667, 0.667, 0.558], ["Si", 0.3327, 0.9995, 0.5573], ["Si", 0.1672, 0.1666, 0.5574], ["Si", 0.3343, 0.5007, 0.558], ["Si", 0.4993, 0.8322, 0.5576], ["Si", 0.5007, 0.3346, 0.5576], ["Si", 0.6662, 0.6663, 0.5578], ["Si", 0.833, 0.9999, 0.5574], ["Si", 0.666, 0.1671, 0.5575], ["Si", 0.8338, 0.5007, 0.5577], ["Si", 0.0003, 0.8337, 0.5576], ["Si", 0.9997, 0.333, 0.5573], ["C", 0.1667, 0.5, 0.5435], ["C", 0.3333, 0.8333, 0.5435], ["C", 0.1667, 1.0, 0.5435], ["C", 0.3333, 0.3333, 0.5435], ["C", 0.5, 0.6667, 0.5435], ["C", 0.5, 0.1667, 0.5435], ["C", 0.6667, 0.5, 0.5435], ["C", 0.8333, 0.8333, 0.5435], ["C", 0.6667, 1.0, 0.5435], ["C", 0.8333, 0.3333, 0.5435], ["C", 0.0, 0.6667, 0.5435], ["C", 0.0, 0.1667, 0.5435], ["Si", 0.1667, 0.5, 0.5011], ["Si", 0.3333, 0.8333, 0.5011], ["Si", 0.1667, 1.0, 0.5011], ["Si", 0.3333, 0.3333, 0.5011], ["Si", 0.5, 0.6667, 0.5011], ["Si", 0.5, 0.1667, 0.5011], ["Si", 0.6667, 0.5, 0.5011], ["Si", 0.8333, 0.8333, 0.5011], ["Si", 0.6667, 1.0, 0.5011], ["Si", 0.8333, 0.3333, 0.5011], ["Si", 0.0, 0.6667, 0.5011], ["Si", 0.0, 0.1667, 0.5011], ["C", 0.1667, 0.6667, 0.487], ["C", 0.3333, 0.0, 0.487], ["C", 0.1667, 0.1667, 0.487], ["C", 0.3333, 0.5, 0.487], ["C", 0.5, 0.8333, 0.487], ["C", 0.5, 0.3333, 0.487], ["C", 0.6667, 0.6667, 0.487], ["C", 0.8333, 0.0, 0.487], ["C", 0.6667, 0.1667, 0.487], ["C", 0.8333, 0.5, 0.487], ["C", 0.0, 0.8333, 0.487], ["C", 0.0, 0.3333, 0.487], ["Si", 0.1667, 0.6667, 0.4447], ["Si", 0.3333, 0.0, 0.4447], ["Si", 0.1667, 0.1667, 0.4447], ["Si", 0.3333, 0.5, 0.4447], ["Si", 0.5, 0.8333, 0.4447], ["Si", 0.5, 0.3333, 0.4447], ["Si", 0.6667, 0.6667, 0.4447], ["Si", 0.8333, 0.0, 0.4447], ["Si", 0.6667, 0.1667, 0.4447], ["Si", 0.8333, 0.5, 0.4447], ["Si", 0.0, 0.8333, 0.4447], ["Si", 0.0, 0.3333, 0.4447], ["C", 1.0, 0.5, 0.4307], ["C", 0.1667, 0.8333, 0.4307], ["C", 0.0, 0.0, 0.4307], ["C", 0.1667, 0.3333, 0.4307], ["C", 0.3333, 0.6667, 0.4307], ["C", 0.3333, 0.1667, 0.4307], ["C", 0.5, 0.5, 0.4307], ["C", 0.6667, 0.8333, 0.4307], ["C", 0.5, 1.0, 0.4307], ["C", 0.6667, 0.3333, 0.4307], ["C", 0.8333, 0.6667, 0.4307], ["C", 0.8333, 0.1667, 0.4307], ["Si", 1.0, 0.5, 0.3883], ["Si", 0.1667, 0.8333, 0.3883], ["Si", 0.0, 0.0, 0.3883], ["Si", 0.1667, 0.3333, 0.3883], ["Si", 0.3333, 0.6667, 0.3883], ["Si", 0.3333, 0.1667, 0.3883], ["Si", 0.5, 0.5, 0.3883], ["Si", 0.6667, 0.8333, 0.3883], ["Si", 0.5, 1.0, 0.3883], ["Si", 0.6667, 0.3333, 0.3883], ["Si", 0.8333, 0.6667, 0.3883], ["Si", 0.8333, 0.1667, 0.3883], ["C", 0.1667, 0.6667, 0.3742], ["C", 0.3333, 0.0, 0.3742], ["C", 0.1667, 0.1667, 0.3742], ["C", 0.3333, 0.5, 0.3742], ["C", 0.5, 0.8333, 0.3742], ["C", 0.5, 0.3333, 0.3742], ["C", 0.6667, 0.6667, 0.3742], ["C", 0.8333, 0.0, 0.3742], ["C", 0.6667, 0.1667, 0.3742], ["C", 0.8333, 0.5, 0.3742], ["C", 0.0, 0.8333, 0.3742], ["C", 0.0, 0.3333, 0.3742], ["H", 0.1667, 0.6667, 0.3502], ["H", 0.3333, 0.0, 0.3502], ["H", 0.1667, 0.1667, 0.3502], ["H", 0.3333, 0.5, 0.3502], ["H", 0.5, 0.8333, 0.3502], ["H", 0.5, 0.3333, 0.3502], ["H", 0.6667, 0.6667, 0.3502], ["H", 0.8333, 0.0, 0.3502], ["H", 0.6667, 0.1667, 0.3502], ["H", 0.8333, 0.5, 0.3502], ["H", 0.0, 0.8333, 0.3502], ["H", 0.0, 0.3333, 0.3502], ["Si", 0.9972, 0.5006, 0.0014], ["Si", 0.1638, 0.8365, 0.9994], ["Si", 0.0003, 0.0039, 0.0005], ["Si", 0.1673, 0.3363, 0.0008], ["Si", 0.3336, 0.6734, 0.9986], ["Si", 0.3297, 0.1679, 0.9998], ["Si", 0.5012, 0.5024, 0.9977], ["Si", 0.6672, 0.8361, 0.9986], ["Si", 0.5059, 0.0046, 0.0006], ["Si", 0.6679, 0.3352, 0.9994], ["Si", 0.8342, 0.6708, 0.0004], ["Si", 0.8346, 0.1694, 0.9989], ["C", 0.1657, 0.6693, 0.0137], ["C", 0.3346, 0.0022, 0.0133], ["C", 0.1666, 0.1694, 0.0147], ["C", 0.3352, 0.5056, 0.0128], ["C", 0.5005, 0.8353, 0.0136], ["C", 0.4999, 0.3343, 0.013], ["C", 0.666, 0.6685, 0.0134], ["C", 0.8329, 0.0029, 0.0138], ["C", 0.6699, 0.1711, 0.0141], ["C", 0.8314, 0.5019, 0.0142], ["C", 0.9998, 0.8367, 0.0145], ["C", 0.9997, 0.3347, 0.0143], ["Si", 0.1668, 0.6673, 0.0562], ["Si", 0.3335, 0.0004, 0.056], ["Si", 0.1667, 0.1671, 0.0567], ["Si", 0.3342, 0.5015, 0.0557], ["Si", 0.5, 0.8332, 0.0561], ["Si", 0.5001, 0.3336, 0.0558], ["Si", 0.6663, 0.6669, 0.0559], ["Si", 0.833, 0.0005, 0.0561], ["Si", 0.6673, 0.1676, 0.0564], ["Si", 0.8325, 0.5002, 0.0565], ["Si", 0.9999, 0.8338, 0.0565], ["Si", 0.9997, 0.3331, 0.0565], ["C", 0.1667, 0.5, 0.0704], ["C", 0.3333, 0.8333, 0.0704], ["C", 0.1667, 1.0, 0.0704], ["C", 0.3333, 0.3333, 0.0704], ["C", 0.5, 0.6667, 0.0704], ["C", 0.5, 0.1667, 0.0704], ["C", 0.6667, 0.5, 0.0704], ["C", 0.8333, 0.8333, 0.0704], ["C", 0.6667, 1.0, 0.0704], ["C", 0.8333, 0.3333, 0.0704], ["C", 0.0, 0.6667, 0.0704], ["C", 0.0, 0.1667, 0.0704], ["Si", 0.1667, 0.5, 0.1128], ["Si", 0.3333, 0.8333, 0.1128], ["Si", 0.1667, 1.0, 0.1128], ["Si", 0.3333, 0.3333, 0.1128], ["Si", 0.5, 0.6667, 0.1128], ["Si", 0.5, 0.1667, 0.1128], ["Si", 0.6667, 0.5, 0.1128], ["Si", 0.8333, 0.8333, 0.1128], ["Si", 0.6667, 1.0, 0.1128], ["Si", 0.8333, 0.3333, 0.1128], ["Si", 0.0, 0.6667, 0.1128], ["Si", 0.0, 0.1667, 0.1128], ["C", 0.1667, 0.6667, 0.1269], ["C", 0.3333, 0.0, 0.1269], ["C", 0.1667, 0.1667, 0.1269], ["C", 0.3333, 0.5, 0.1269], ["C", 0.5, 0.8333, 0.1269], ["C", 0.5, 0.3333, 0.1269], ["C", 0.6667, 0.6667, 0.1269], ["C", 0.8333, 0.0, 0.1269], ["C", 0.6667, 0.1667, 0.1269], ["C", 0.8333, 0.5, 0.1269], ["C", 0.0, 0.8333, 0.1269], ["C", 0.0, 0.3333, 0.1269], ["Si", 0.1667, 0.6667, 0.1692], ["Si", 0.3333, 0.0, 0.1692], ["Si", 0.1667, 0.1667, 0.1692], ["Si", 0.3333, 0.5, 0.1692], ["Si", 0.5, 0.8333, 0.1692], ["Si", 0.5, 0.3333, 0.1692], ["Si", 0.6667, 0.6667, 0.1692], ["Si", 0.8333, 0.0, 0.1692], ["Si", 0.6667, 0.1667, 0.1692], ["Si", 0.8333, 0.5, 0.1692], ["Si", 0.0, 0.8333, 0.1692], ["Si", 0.0, 0.3333, 0.1692], ["C", 1.0, 0.5, 0.1832], ["C", 0.1667, 0.8333, 0.1832], ["C", 0.0, 0.0, 0.1832], ["C", 0.1667, 0.3333, 0.1832], ["C", 0.3333, 0.6667, 0.1832], ["C", 0.3333, 0.1667, 0.1832], ["C", 0.5, 0.5, 0.1832], ["C", 0.6667, 0.8333, 0.1832], ["C", 0.5, 1.0, 0.1832], ["C", 0.6667, 0.3333, 0.1832], ["C", 0.8333, 0.6667, 0.1832], ["C", 0.8333, 0.1667, 0.1832], ["Si", 1.0, 0.5, 0.2256], ["Si", 0.1667, 0.8333, 0.2256], ["Si", 0.0, 0.0, 0.2256], ["Si", 0.1667, 0.3333, 0.2256], ["Si", 0.3333, 0.6667, 0.2256], ["Si", 0.3333, 0.1667, 0.2256], ["Si", 0.5, 0.5, 0.2256], ["Si", 0.6667, 0.8333, 0.2256], ["Si", 0.5, 1.0, 0.2256], ["Si", 0.6667, 0.3333, 0.2256], ["Si", 0.8333, 0.6667, 0.2256], ["Si", 0.8333, 0.1667, 0.2256], ["C", 0.1667, 0.6667, 0.2398], ["C", 0.3333, 0.0, 0.2398], ["C", 0.1667, 0.1667, 0.2398], ["C", 0.3333, 0.5, 0.2398], ["C", 0.5, 0.8333, 0.2398], ["C", 0.5, 0.3333, 0.2398], ["C", 0.6667, 0.6667, 0.2398], ["C", 0.8333, 0.0, 0.2398], ["C", 0.6667, 0.1667, 0.2398], ["C", 0.8333, 0.5, 0.2398], ["C", 0.0, 0.8333, 0.2398], ["C", 0.0, 0.3333, 0.2398], ["H", 0.1667, 0.6667, 0.2637], ["H", 0.3333, 0.0, 0.2637], ["H", 0.1667, 0.1667, 0.2637], ["H", 0.3333, 0.5, 0.2637], ["H", 0.5, 0.8333, 0.2637], ["H", 0.5, 0.3333, 0.2637], ["H", 0.6667, 0.6667, 0.2637], ["H", 0.8333, 0.0, 0.2637], ["H", 0.6667, 0.1667, 0.2637], ["H", 0.8333, 0.5, 0.2637], ["H", 0.0, 0.8333, 0.2637], ["H", 0.0, 0.3333, 0.2637], ["O", 0.1979, 0.241, 0.7035], ["Tm", 0.3269, 0.4628, 0.6847], ["Tm", 0.8356, 0.8451, 0.9366], ["O", 0.7656, 0.6489, 0.9052], ["Tm", 0.505, 0.8287, 0.679], ["Hf", 0.6438, 0.645, 0.8717], ["O", 0.0025, 0.0078, 0.964], ["Tm", 0.7308, 0.0733, 0.7409], ["O", 0.1619, 0.8426, 0.963], ["O", 0.5887, 0.0161, 0.7049], ["O", 0.8852, 0.0765, 0.708], ["Tm", 0.8398, 0.8797, 0.6834], ["O", 0.3306, 0.8778, 0.8887], ["O", 0.9739, 0.0098, 0.9038], ["O", 0.7233, 0.8416, 0.8556], ["O", 0.8198, 0.163, 0.6494], ["O", 0.4677, 0.6443, 0.8843], ["O", 0.9437, 0.2481, 0.7584], ["O", 0.6867, 0.3079, 0.808], ["O", 0.6752, 0.3514, 0.6506], ["Tm", 0.3019, 0.9404, 0.7477], ["O", 0.5014, 0.4913, 0.9615], ["O", 0.3447, 0.0537, 0.7075], ["Tm", 0.4092, 0.3905, 0.8055], ["O", 0.7375, 0.6779, 0.7119], ["O", 0.4905, 0.6434, 0.7935], ["O", 0.3228, 0.659, 0.653], ["Tm", 0.7775, 0.3278, 0.8566], ["O", 0.6055, 0.5154, 0.8372], ["Hf", 0.6824, 0.1555, 0.931], ["O", 0.6143, 0.3464, 0.7089], ["O", 0.3247, 0.6859, 0.9611], ["Hf", 0.5135, 0.0891, 0.8098], ["O", 0.2608, 0.6631, 0.8477], ["O", 0.9863, 0.4932, 0.9646], ["O", 0.9983, 0.4825, 0.6502], ["O", 0.8705, 0.5155, 0.7635], ["O", 0.9115, 0.5689, 0.7024], ["Tm", 0.8929, 0.067, 0.8674], ["Tm", 0.1487, 0.0272, 0.8091], ["Tm", 0.9918, 0.267, 0.6788], ["O", 0.9262, 0.2655, 0.8464], ["O", 0.8321, 0.682, 0.6508], ["Tm", 0.4832, 0.3151, 0.9361], ["O", 0.5589, 0.4497, 0.7685], ["O", 0.33, 0.2527, 0.9001], ["O", 0.1623, 0.3371, 0.9642], ["O", 0.1562, 0.7274, 0.7326], ["O", 0.8289, 0.1736, 0.9621], ["O", 0.8131, 0.7334, 0.7824], ["Tm", 0.1891, 0.0518, 0.6789], ["O", 0.1635, 0.8385, 0.6522], ["O", 0.6666, 0.8359, 0.6509], ["Tm", 0.8677, 0.5401, 0.9311], ["O", 0.5233, 0.0094, 0.9638], ["Tm", 0.6555, 0.3373, 0.7546], ["Tm", 0.5858, 0.6551, 0.7491], ["O", 0.844, 0.6778, 0.9636], ["Tm", 0.0516, 0.2897, 0.8047], ["Tm", 0.0482, 0.4899, 0.7471], ["O", 0.9479, 0.0416, 0.818], ["Tm", 0.5206, 0.888, 0.8687], ["Tm", 0.5318, 0.1553, 0.6802], ["Tm", 0.7271, 0.8577, 0.8049], ["Tm", 0.786, 0.5481, 0.807], ["O", 0.5563, 0.1082, 0.7634], ["O", 0.0196, 0.9181, 0.7099], ["Tm", 0.1146, 0.7254, 0.8663], ["O", 0.1517, 0.9337, 0.8519], ["O", 0.116, 0.9507, 0.7635], ["Tm", 0.0729, 0.1202, 0.7406], ["O", 0.3217, 0.9062, 0.7952], ["O", 0.3783, 0.1725, 0.8208], ["O", 0.6738, 0.8401, 0.9624], ["O", 0.7036, 0.0365, 0.8972], ["O", 0.7659, 0.3402, 0.9053], ["O", 0.4561, 0.6543, 0.7114], ["O", 0.5578, 0.9192, 0.8198], ["Tm", 0.3549, 0.0934, 0.8742], ["O", 0.6938, 0.8849, 0.7589], ["Tm", 0.1165, 0.65, 0.6815], ["Tm", 0.3355, 0.8829, 0.937], ["O", 0.5076, 0.501, 0.6536], ["Tm", 0.1511, 0.5014, 0.9383], ["Tm", 0.2527, 0.4797, 0.8708], ["O", 0.6745, 0.3341, 0.9616], ["Tm", 0.1382, 0.1794, 0.9302], ["O", 0.1985, 0.2312, 0.7811], ["O", 0.4879, 0.9826, 0.6489], ["O", 0.9999, 0.0085, 0.6501], ["O", 0.17, 0.3332, 0.6492], ["O", 0.3636, 0.1715, 0.6492], ["O", 0.0762, 0.6202, 0.9093], ["Hf", 0.729, 0.5201, 0.6823], ["O", 0.5563, 0.1162, 0.8552], ["O", 0.3142, 0.1691, 0.9629], ["O", 0.4808, 0.1175, 0.9178], ["O", 0.1578, 0.5156, 0.7865], ["Tm", 0.945, 0.7369, 0.7412], ["O", 0.1171, 0.3463, 0.9047], ["Tm", 0.3359, 0.7087, 0.8036], ["O", 0.1276, 0.4679, 0.7031], ["O", 0.9072, 0.5618, 0.8454], ["O", 0.2392, 0.3644, 0.8342]]}, "structure_after_r2scan": {"lattice_angstrom": [[9.228, 5.328, 0.0], [-9.228, 5.328, 0.0], [0.0, 0.0, 44.638]], "sites_fractional": [["Si", 0.9925, 0.4967, 0.6147], ["Si", 0.1662, 0.8323, 0.6155], ["Si", 0.9989, 0.001, 0.6141], ["Si", 0.1663, 0.3319, 0.6126], ["Si", 0.3301, 0.6608, 0.6144], ["Si", 0.3399, 0.1673, 0.6135], ["Si", 0.4987, 0.4978, 0.6149], ["Si", 0.6685, 0.8319, 0.6134], ["Si", 0.4974, 0.9936, 0.6132], ["Si", 0.6641, 0.3325, 0.6132], ["Si", 0.8316, 0.6653, 0.6139], ["Si", 0.8284, 0.1655, 0.6144], ["C", 0.1639, 0.6641, 0.6015], ["C", 0.3319, 0.9964, 0.5999], ["C", 0.1683, 0.1648, 0.6002], ["C", 0.3328, 0.4987, 0.5997], ["C", 0.4984, 0.8276, 0.6002], ["C", 0.5004, 0.3342, 0.5993], ["C", 0.6659, 0.6649, 0.6001], ["C", 0.8327, 0.0004, 0.6], ["C", 0.6626, 0.1643, 0.5998], ["C", 0.8308, 0.4992, 0.5996], ["C", 0.9996, 0.833, 0.601], ["C", 0.9975, 0.3325, 0.6003], ["Si", 0.1661, 0.6661, 0.5582], ["Si", 0.3327, 0.9991, 0.5577], ["Si", 0.167, 0.166, 0.5577], ["Si", 0.3336, 0.5001, 0.5575], ["Si", 0.4996, 0.8318, 0.5576], ["Si", 0.5001, 0.3337, 0.5574], ["Si", 0.6664, 0.666, 0.5577], ["Si", 0.8334, 0.0001, 0.5576], ["Si", 0.6658, 0.1662, 0.5576], ["Si", 0.8328, 0.4998, 0.5574], ["Si", 0.0001, 0.8334, 0.558], ["Si", 0.9993, 0.3334, 0.5578], ["C", 0.1667, 0.5, 0.5435], ["C", 0.3333, 0.8333, 0.5435], ["C", 0.1667, 1.0, 0.5435], ["C", 0.3333, 0.3333, 0.5435], ["C", 0.5, 0.6667, 0.5435], ["C", 0.5, 0.1667, 0.5435], ["C", 0.6667, 0.5, 0.5435], ["C", 0.8333, 0.8333, 0.5435], ["C", 0.6667, 1.0, 0.5435], ["C", 0.8333, 0.3333, 0.5435], ["C", 0.0, 0.6667, 0.5435], ["C", 0.0, 0.1667, 0.5435], ["Si", 0.1667, 0.5, 0.5011], ["Si", 0.3333, 0.8333, 0.5011], ["Si", 0.1667, 1.0, 0.5011], ["Si", 0.3333, 0.3333, 0.5011], ["Si", 0.5, 0.6667, 0.5011], ["Si", 0.5, 0.1667, 0.5011], ["Si", 0.6667, 0.5, 0.5011], ["Si", 0.8333, 0.8333, 0.5011], ["Si", 0.6667, 1.0, 0.5011], ["Si", 0.8333, 0.3333, 0.5011], ["Si", 0.0, 0.6667, 0.5011], ["Si", 0.0, 0.1667, 0.5011], ["C", 0.1667, 0.6667, 0.487], ["C", 0.3333, 0.0, 0.487], ["C", 0.1667, 0.1667, 0.487], ["C", 0.3333, 0.5, 0.487], ["C", 0.5, 0.8333, 0.487], ["C", 0.5, 0.3333, 0.487], ["C", 0.6667, 0.6667, 0.487], ["C", 0.8333, 0.0, 0.487], ["C", 0.6667, 0.1667, 0.487], ["C", 0.8333, 0.5, 0.487], ["C", 0.0, 0.8333, 0.487], ["C", 0.0, 0.3333, 0.487], ["Si", 0.1667, 0.6667, 0.4447], ["Si", 0.3333, 0.0, 0.4447], ["Si", 0.1667, 0.1667, 0.4447], ["Si", 0.3333, 0.5, 0.4447], ["Si", 0.5, 0.8333, 0.4447], ["Si", 0.5, 0.3333, 0.4447], ["Si", 0.6667, 0.6667, 0.4447], ["Si", 0.8333, 0.0, 0.4447], ["Si", 0.6667, 0.1667, 0.4447], ["Si", 0.8333, 0.5, 0.4447], ["Si", 0.0, 0.8333, 0.4447], ["Si", 0.0, 0.3333, 0.4447], ["C", 1.0, 0.5, 0.4307], ["C", 0.1667, 0.8333, 0.4307], ["C", 0.0, 0.0, 0.4307], ["C", 0.1667, 0.3333, 0.4307], ["C", 0.3333, 0.6667, 0.4307], ["C", 0.3333, 0.1667, 0.4307], ["C", 0.5, 0.5, 0.4307], ["C", 0.6667, 0.8333, 0.4307], ["C", 0.5, 1.0, 0.4307], ["C", 0.6667, 0.3333, 0.4307], ["C", 0.8333, 0.6667, 0.4307], ["C", 0.8333, 0.1667, 0.4307], ["Si", 1.0, 0.5, 0.3883], ["Si", 0.1667, 0.8333, 0.3883], ["Si", 0.0, 0.0, 0.3883], ["Si", 0.1667, 0.3333, 0.3883], ["Si", 0.3333, 0.6667, 0.3883], ["Si", 0.3333, 0.1667, 0.3883], ["Si", 0.5, 0.5, 0.3883], ["Si", 0.6667, 0.8333, 0.3883], ["Si", 0.5, 1.0, 0.3883], ["Si", 0.6667, 0.3333, 0.3883], ["Si", 0.8333, 0.6667, 0.3883], ["Si", 0.8333, 0.1667, 0.3883], ["C", 0.1667, 0.6667, 0.3742], ["C", 0.3333, 0.0, 0.3742], ["C", 0.1667, 0.1667, 0.3742], ["C", 0.3333, 0.5, 0.3742], ["C", 0.5, 0.8333, 0.3742], ["C", 0.5, 0.3333, 0.3742], ["C", 0.6667, 0.6667, 0.3742], ["C", 0.8333, 0.0, 0.3742], ["C", 0.6667, 0.1667, 0.3742], ["C", 0.8333, 0.5, 0.3742], ["C", 0.0, 0.8333, 0.3742], ["C", 0.0, 0.3333, 0.3742], ["H", 0.1667, 0.6667, 0.3502], ["H", 0.3333, 0.0, 0.3502], ["H", 0.1667, 0.1667, 0.3502], ["H", 0.3333, 0.5, 0.3502], ["H", 0.5, 0.8333, 0.3502], ["H", 0.5, 0.3333, 0.3502], ["H", 0.6667, 0.6667, 0.3502], ["H", 0.8333, 0.0, 0.3502], ["H", 0.6667, 0.1667, 0.3502], ["H", 0.8333, 0.5, 0.3502], ["H", 0.0, 0.8333, 0.3502], ["H", 0.0, 0.3333, 0.3502], ["Si", 0.9989, 0.4992, 0.0018], ["Si", 0.1635, 0.8349, 0.9997], ["Si", 0.9992, 0.0016, 0.0009], ["Si", 0.1662, 0.3339, 0.0012], ["Si", 0.3339, 0.6718, 0.9992], ["Si", 0.33, 0.1669, 0.9995], ["Si", 0.5006, 0.5007, 0.9979], ["Si", 0.6671, 0.8341, 0.9989], ["Si", 0.5055, 0.0028, 0.0007], ["Si", 0.6685, 0.334, 0.9995], ["Si", 0.8344, 0.6688, 0.0006], ["Si", 0.8338, 0.1675, 0.9992], ["C", 0.1662, 0.6684, 0.0139], ["C", 0.3347, 0.0015, 0.013], ["C", 0.1665, 0.1675, 0.0145], ["C", 0.3346, 0.5035, 0.0129], ["C", 0.5008, 0.8343, 0.0138], ["C", 0.5, 0.333, 0.0129], ["C", 0.666, 0.6667, 0.0134], ["C", 0.8325, 0.0014, 0.0139], ["C", 0.6691, 0.1695, 0.0141], ["C", 0.8324, 0.5006, 0.0141], ["C", 0.9996, 0.8353, 0.0146], ["C", 0.9992, 0.3327, 0.0146], ["Si", 0.1668, 0.6671, 0.0563], ["Si", 0.3336, 0.0004, 0.0559], ["Si", 0.1667, 0.1666, 0.0566], ["Si", 0.334, 0.5012, 0.0558], ["Si", 0.5001, 0.833, 0.0562], ["Si", 0.5001, 0.3331, 0.0558], ["Si", 0.6662, 0.6665, 0.0558], ["Si", 0.8329, 0.0002, 0.0561], ["Si", 0.6672, 0.1673, 0.0563], ["Si", 0.8326, 0.4999, 0.0565], ["Si", 0.9998, 0.8336, 0.0565], ["Si", 0.9995, 0.3326, 0.0566], ["C", 0.1667, 0.5, 0.0704], ["C", 0.3333, 0.8333, 0.0704], ["C", 0.1667, 1.0, 0.0704], ["C", 0.3333, 0.3333, 0.0704], ["C", 0.5, 0.6667, 0.0704], ["C", 0.5, 0.1667, 0.0704], ["C", 0.6667, 0.5, 0.0704], ["C", 0.8333, 0.8333, 0.0704], ["C", 0.6667, 1.0, 0.0704], ["C", 0.8333, 0.3333, 0.0704], ["C", 0.0, 0.6667, 0.0704], ["C", 0.0, 0.1667, 0.0704], ["Si", 0.1667, 0.5, 0.1128], ["Si", 0.3333, 0.8333, 0.1128], ["Si", 0.1667, 1.0, 0.1128], ["Si", 0.3333, 0.3333, 0.1128], ["Si", 0.5, 0.6667, 0.1128], ["Si", 0.5, 0.1667, 0.1128], ["Si", 0.6667, 0.5, 0.1128], ["Si", 0.8333, 0.8333, 0.1128], ["Si", 0.6667, 1.0, 0.1128], ["Si", 0.8333, 0.3333, 0.1128], ["Si", 0.0, 0.6667, 0.1128], ["Si", 0.0, 0.1667, 0.1128], ["C", 0.1667, 0.6667, 0.1269], ["C", 0.3333, 0.0, 0.1269], ["C", 0.1667, 0.1667, 0.1269], ["C", 0.3333, 0.5, 0.1269], ["C", 0.5, 0.8333, 0.1269], ["C", 0.5, 0.3333, 0.1269], ["C", 0.6667, 0.6667, 0.1269], ["C", 0.8333, 0.0, 0.1269], ["C", 0.6667, 0.1667, 0.1269], ["C", 0.8333, 0.5, 0.1269], ["C", 0.0, 0.8333, 0.1269], ["C", 0.0, 0.3333, 0.1269], ["Si", 0.1667, 0.6667, 0.1692], ["Si", 0.3333, 0.0, 0.1692], ["Si", 0.1667, 0.1667, 0.1692], ["Si", 0.3333, 0.5, 0.1692], ["Si", 0.5, 0.8333, 0.1692], ["Si", 0.5, 0.3333, 0.1692], ["Si", 0.6667, 0.6667, 0.1692], ["Si", 0.8333, 0.0, 0.1692], ["Si", 0.6667, 0.1667, 0.1692], ["Si", 0.8333, 0.5, 0.1692], ["Si", 0.0, 0.8333, 0.1692], ["Si", 0.0, 0.3333, 0.1692], ["C", 1.0, 0.5, 0.1832], ["C", 0.1667, 0.8333, 0.1832], ["C", 0.0, 0.0, 0.1832], ["C", 0.1667, 0.3333, 0.1832], ["C", 0.3333, 0.6667, 0.1832], ["C", 0.3333, 0.1667, 0.1832], ["C", 0.5, 0.5, 0.1832], ["C", 0.6667, 0.8333, 0.1832], ["C", 0.5, 1.0, 0.1832], ["C", 0.6667, 0.3333, 0.1832], ["C", 0.8333, 0.6667, 0.1832], ["C", 0.8333, 0.1667, 0.1832], ["Si", 1.0, 0.5, 0.2256], ["Si", 0.1667, 0.8333, 0.2256], ["Si", 0.0, 0.0, 0.2256], ["Si", 0.1667, 0.3333, 0.2256], ["Si", 0.3333, 0.6667, 0.2256], ["Si", 0.3333, 0.1667, 0.2256], ["Si", 0.5, 0.5, 0.2256], ["Si", 0.6667, 0.8333, 0.2256], ["Si", 0.5, 1.0, 0.2256], ["Si", 0.6667, 0.3333, 0.2256], ["Si", 0.8333, 0.6667, 0.2256], ["Si", 0.8333, 0.1667, 0.2256], ["C", 0.1667, 0.6667, 0.2398], ["C", 0.3333, 0.0, 0.2398], ["C", 0.1667, 0.1667, 0.2398], ["C", 0.3333, 0.5, 0.2398], ["C", 0.5, 0.8333, 0.2398], ["C", 0.5, 0.3333, 0.2398], ["C", 0.6667, 0.6667, 0.2398], ["C", 0.8333, 0.0, 0.2398], ["C", 0.6667, 0.1667, 0.2398], ["C", 0.8333, 0.5, 0.2398], ["C", 0.0, 0.8333, 0.2398], ["C", 0.0, 0.3333, 0.2398], ["H", 0.1667, 0.6667, 0.2637], ["H", 0.3333, 0.0, 0.2637], ["H", 0.1667, 0.1667, 0.2637], ["H", 0.3333, 0.5, 0.2637], ["H", 0.5, 0.8333, 0.2637], ["H", 0.5, 0.3333, 0.2637], ["H", 0.6667, 0.6667, 0.2637], ["H", 0.8333, 0.0, 0.2637], ["H", 0.6667, 0.1667, 0.2637], ["H", 0.8333, 0.5, 0.2637], ["H", 0.0, 0.8333, 0.2637], ["H", 0.0, 0.3333, 0.2637], ["O", 0.1816, 0.2126, 0.7025], ["Tm", 0.3304, 0.4393, 0.6839], ["Tm", 0.8338, 0.8377, 0.9368], ["O", 0.7744, 0.6389, 0.9058], ["Tm", 0.5101, 0.8125, 0.6785], ["Hf", 0.6604, 0.6299, 0.8712], ["O", 0.9994, 0.0037, 0.9641], ["Tm", 0.7274, 0.0486, 0.7387], ["O", 0.1618, 0.8402, 0.9633], ["O", 0.5384, 0.9709, 0.7102], ["O", 0.8624, 0.0285, 0.7063], ["Tm", 0.8336, 0.8321, 0.6824], ["O", 0.3436, 0.8679, 0.8888], ["O", 0.9861, 0.0016, 0.904], ["O", 0.7341, 0.8241, 0.8548], ["O", 0.8229, 0.1689, 0.6505], ["O", 0.4903, 0.6293, 0.8861], ["O", 0.9483, 0.2261, 0.7555], ["O", 0.6984, 0.2941, 0.8085], ["O", 0.6652, 0.3375, 0.6502], ["Tm", 0.3423, 0.937, 0.7448], ["O", 0.4995, 0.4877, 0.9616], ["O", 0.3533, 0.0774, 0.7101], ["Tm", 0.4161, 0.3704, 0.8032], ["O", 0.7554, 0.6325, 0.7119], ["O", 0.5021, 0.62, 0.7928], ["O", 0.3256, 0.6534, 0.6526], ["Tm", 0.7854, 0.3084, 0.8573], ["O", 0.6096, 0.4926, 0.8374], ["Hf", 0.6818, 0.143, 0.9307], ["O", 0.698, 0.3129, 0.7082], ["O", 0.3264, 0.6841, 0.9617], ["Hf", 0.5234, 0.0709, 0.8101], ["O", 0.2935, 0.65, 0.8492], ["O", 0.9935, 0.4906, 0.9651], ["O", 0.9728, 0.5003, 0.6518], ["O", 0.8959, 0.5053, 0.7663], ["O", 0.9584, 0.5642, 0.708], ["Tm", 0.8987, 0.0469, 0.867], ["Tm", 0.1618, 0.0059, 0.8079], ["Tm", 0.9938, 0.2252, 0.68], ["O", 0.9262, 0.2388, 0.845], ["O", 0.8299, 0.6642, 0.6513], ["Tm", 0.492, 0.3186, 0.9356], ["O", 0.5644, 0.4232, 0.7654], ["O", 0.345, 0.2703, 0.8966], ["O", 0.1598, 0.3316, 0.9646], ["O", 0.2029, 0.7208, 0.7306], ["O", 0.8267, 0.1695, 0.9622], ["O", 0.8196, 0.7124, 0.7815], ["Tm", 0.1876, 0.0287, 0.6784], ["O", 0.1674, 0.8328, 0.6529], ["O", 0.6761, 0.8324, 0.6506], ["Tm", 0.8731, 0.5335, 0.9321], ["O", 0.521, 0.0061, 0.9637], ["Tm", 0.6829, 0.3258, 0.7556], ["Tm", 0.6031, 0.6335, 0.7477], ["O", 0.8439, 0.6734, 0.9638], ["Tm", 0.0576, 0.2687, 0.804], ["Tm", 0.0647, 0.474, 0.7449], ["O", 0.9574, 0.0201, 0.8169], ["Tm", 0.5227, 0.8597, 0.8686], ["Tm", 0.5318, 0.1446, 0.6804], ["Tm", 0.7359, 0.8396, 0.8041], ["Tm", 0.7988, 0.5316, 0.8082], ["O", 0.5729, 0.0967, 0.7646], ["O", 0.02, 0.8938, 0.7098], ["Tm", 0.1353, 0.707, 0.8663], ["O", 0.1658, 0.9152, 0.8516], ["O", 0.132, 0.9292, 0.7626], ["Tm", 0.0734, 0.0898, 0.7407], ["O", 0.3351, 0.8903, 0.7944], ["O", 0.3889, 0.1559, 0.8204], ["O", 0.674, 0.8366, 0.9627], ["O", 0.7071, 0.0183, 0.8981], ["O", 0.7729, 0.3298, 0.9059], ["O", 0.4775, 0.6364, 0.7094], ["O", 0.569, 0.9013, 0.8199], ["Tm", 0.3665, 0.084, 0.8735], ["O", 0.6976, 0.8648, 0.7585], ["Tm", 0.1474, 0.6449, 0.6816], ["Tm", 0.333, 0.874, 0.9373], ["O", 0.4932, 0.4947, 0.6511], ["Tm", 0.1579, 0.4992, 0.9381], ["Tm", 0.2888, 0.4333, 0.8737], ["O", 0.6759, 0.3334, 0.9615], ["Tm", 0.141, 0.1723, 0.9319], ["O", 0.2039, 0.2072, 0.7799], ["O", 0.4946, 0.9762, 0.6497], ["O", 0.9978, 0.0048, 0.6515], ["O", 0.1683, 0.331, 0.6489], ["O", 0.362, 0.1667, 0.65], ["O", 0.0859, 0.6237, 0.9108], ["Hf", 0.7927, 0.4965, 0.6811], ["O", 0.5642, 0.0994, 0.8554], ["O", 0.3179, 0.1711, 0.9621], ["O", 0.4806, 0.1155, 0.9171], ["O", 0.1711, 0.4933, 0.7855], ["Tm", 0.9661, 0.7215, 0.7425], ["O", 0.1246, 0.3396, 0.9049], ["Tm", 0.3477, 0.6877, 0.8034], ["O", 0.1344, 0.4453, 0.7006], ["O", 0.9183, 0.5449, 0.8466], ["O", 0.2434, 0.3365, 0.8328]]}, "definitions": "The barrier for holes is the channel's valence edge less the insulator's, and that for electrons is the insulator's conduction edge less the channel's. By our own rule, the glass's valence edge passes over one filled level for every 20 anions, which in oxides usually puts it 0.2 to 0.7 eV under the highest, and with nitrogen can put it further. Its conduction edge passes over up to as many empty levels that are spread over fewer than ten atoms.", "run_times": ["r²SCAN and HSE06 on the channel's crystal in our DFT code (8 atoms): 8 s on 16 vCPUs (Intel Xeon).", "melt, quench and vibrations of the glass with PET-MAD, 6 runs (102 atoms): 2,178 to 2,396 s each on 4 vCPUs (AMD EPYC).", "r²SCAN relaxation of the glass in our DFT code, 6 runs (102 atoms): 205 to 801 s each on 16 vCPUs (Intel Xeon).", "levels of the glass in our DFT code, once with HSE06 and twice with dielectric-dependent PBE0, 6 runs (102 atoms): 375 to 832 s each on 16 vCPUs (Intel Xeon).", "melt and quench of the insulator on the channel with PET-MAD, 10 runs (272 atoms): 679 to 2,833 s each on 16 vCPUs (AMD EPYC, Intel Xeon).", "r²SCAN relaxation of the stack in our DFT code, 10 runs (368 atoms): 274 to 863 s each on 16 vCPUs (Intel Xeon)."]}